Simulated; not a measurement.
{"material": "amorphous SiO₂/largely crystalline HfO₂ with an oxide layer of 75% Tl and 25% Lu", "family": "dipole layers between amorphous silica and largely crystalline hafnia", "design": {"dopant": "Tl", "codopant": "Lu", "share": 25}, "added_cations_1e14_per_cm2": {"Lu": 1.81, "Tl": 5.44}, "method": "Learned potentials made this structure. NEP89 quenched the two films, and PET-MAD relaxed them, and then, with every mass set to 25 u, melted the middle of the stack at 5000 K, held it at 3200 K for 4.5 ps, cooled it to 1400 K in 9 ps and then to 100 K, and relaxed it. r²SCAN at 500 eV (PAW, Γ point, dipole correction) then relaxed it for up to 12 steps, towards 0.12 eV/Å. Atoms tagged 0 stayed where the potentials put them, and those tagged 2 moved as one body. The undoped stacks' and crystalline oxides' values were calculated beforehand in the DFT code, with the same PAW files. A threshold shift is the vacuum step of a blank, which is the same stack with a layer of HfO₂, less this stack's.", "check_against_measurements": "This method missed its check: for six elements, differences between mean shifts were 0.32 V off, where 0.25 was allowed and predicting no change gives 0.44. That supports a large change's direction, and not its size. The other quantities are unchecked. No measured shift was compared for Lu. No measured shift was compared for Tl.", "limits": "There is no silicon channel, gate metal or fixed charge, and the layer was put at the interface by hand. The potentials have no explicit long-range electrostatics. PET-MAD's energies favour large dipoles more than r²SCAN's do, so it probably exaggerates differences between layers. The slab's free faces can set its gap. The melt's height is fixed by an assumed volume for each oxide, which the added thickness mostly repeats.", "note": "This is one small glass. Its step scatters from glass to glass by 0.6 to 1.2 V, depending on the layer, so only the mean of many is a prediction. A state's shares are as the DFT code divides it among the atoms, and another division would give other shares.", "zero_of_the_shifts": "The blank only adds HfO₂ to HfO₂, which should shift nothing, yet its vacuum step lies 0.26 ± 0.05 V from that of the stack with no layer, for an unknown cause. So the zero of these shifts is unsure by about that much, and those from the blank were mostly more negative than the measured ones.", "threshold_shift_of_all_cells_V": {"mean": -0.872, "standard_error": 0.071, "cells": 125, "mean_from_the_stack_with_no_layer": -0.607}, "r2SCAN": {"vacuum_step_hafnia_less_silica_eV": 0.193, "slab_gap_eV": 3.253, "highest_filled_state_shares": {"O": 0.95, "Si": 0.0, "Hf": 0.05, "Tl": 0.0, "Lu": 0.0}, "lowest_empty_state_shares": {"O": 0.28, "Si": 0.03, "Hf": 0.01, "Tl": 0.68, "Lu": 0.0}, "threshold_shift_V": -2.015, "largest_force_left_eV_per_angstrom": 0.081, "dopants": {"Lu": {"effective_coordination_number": 4.74, "oxygen_bond_angstrom": 2.171, "share_of_its_oxygens_on_Si": 0.9, "share_of_its_oxygens_on_Hf": 0.2}, "Tl": {"effective_coordination_number": 2.88, "oxygen_bond_angstrom": 2.584, "share_of_its_oxygens_on_Si": 0.71, "share_of_its_oxygens_on_Hf": 0.53}}, "Si_O_Si_bridges": 40, "oxygens_on_one_Si": 15, "O_O_bonds": 0}, "structure_from_the_learned_potentials": {"cell_angstrom": [10.5, 10.5, 29.0], "elements": "O O Si O O O O O O Si Si Si Si O O Si O Si O O O Si Si O O Si O O Si O O O O Si O Si Si O O Si O O O O O O O O Si O O O Si O O O O Si Si Si Si O Si Si O O O O O Si O O Hf O O Hf O Hf Hf O O O Hf Hf O O Hf O Hf O Hf O O O Hf O Hf O O O O O Hf O O O O O O O O O O O O O O O O Hf O O Hf Hf O O O Hf O O Hf Hf O O O Hf O O Hf Hf O Hf Hf Hf Tl O O Tl Tl O Lu Tl O Tl O O Lu Tl", "tags": "11001001010010001110111011101010100111100110100101100101011000010011101021212121212121112222221211111221222211121111211111121122221122221221212211111111111111", "positions_angstrom": [[5.046, 7.37, 14.372], [4.344, 8.451, 9.862], [0.344, 5.976, 6.165], [9.718, 9.804, 5.354], [2.713, 2.05, 9.237], [4.152, 6.838, 7.852], [7.251, 0.693, 5.238], [4.882, 2.984, 10.635], [0.529, 8.757, 7.472], [6.964, 10.348, 11.375], [0.458, 9.596, 8.844], [3.5, 6.407, 6.425], [1.449, 7.742, 16.291], [6.832, 5.11, 6.715], [0.654, 3.058, 7.897], [5.507, 4.121, 6.584], [6.92, 10.368, 9.727], [9.186, 8.398, 11.07], [8.14, 5.54, 9.114], [6.113, 8.684, 7.858], [0.439, 2.338, 10.51], [4.818, 4.334, 9.552], [7.535, 5.598, 10.598], [4.323, 5.068, 5.968], [0.165, 8.271, 11.854], [1.42, 9.306, 11.56], [2.651, 2.306, 11.877], [5.189, 3.599, 8.092], [1.105, 2.049, 9.054], [5.562, 2.706, 5.712], [8.269, 7.029, 11.097], [8.28, 10.356, 7.441], [6.967, 1.284, 12.049], [6.818, 10.139, 8.124], [4.544, 0.043, 5.322], [1.046, 1.922, 11.996], [3.584, 1.952, 10.601], [1.954, 8.999, 15.398], [9.613, 8.998, 9.604], [5.759, 1.071, 5.875], [3.595, 9.379, 7.472], [5.916, 5.363, 10.254], [3.345, 4.837, 9.663], [9.48, 6.137, 7.095], [0.984, 0.27, 12.109], [8.721, 3.647, 7.445], [3.735, 7.748, 5.463], [1.625, 9.3, 9.932], [0.486, 8.895, 5.838], [0.39, 2.661, 13.216], [7.87, 4.44, 11.653], [1.92, 6.02, 6.643], [4.563, 8.34, 8.276], [5.092, 10.354, 15.016], [1.916, 9.595, 5.394], [5.007, 2.423, 14.109], [0.292, 7.362, 5.269], [4.265, 9.402, 11.167], [4.993, 1.435, 15.406], [8.717, 0.44, 5.97], [3.476, 9.358, 5.844], [0.119, 4.393, 5.686], [10.071, 3.192, 6.681], [5.96, 6.174, 14.788], [9.642, 1.796, 5.968], [0.574, 0.648, 8.468], [2.944, 8.949, 12.056], [8.309, 9.526, 11.823], [4.087, 0.443, 10.709], [8.234, 5.179, 7.582], [5.706, 9.392, 11.892], [5.866, 0.78, 7.471], [6.632, 5.85, 22.235], [4.894, 2.802, 18.158], [4.883, 6.963, 21.944], [6.639, 6.794, 18.284], [6.63, 4.477, 23.707], [4.893, 4.168, 19.65], [1.384, 3.186, 23.335], [4.85, 8.094, 17.768], [3.134, 4.477, 23.706], [6.638, 0.315, 20.042], [8.383, 8.436, 23.331], [3.154, 1.648, 18.321], [1.385, 9.692, 21.749], [1.339, 0.334, 18.103], [8.395, 4.197, 19.649], [10.127, 3.04, 19.962], [3.131, 5.85, 22.233], [3.132, 9.727, 23.707], [10.133, 0.603, 22.231], [10.132, 4.48, 23.708], [3.133, 2.036, 23.762], [6.633, 7.286, 23.76], [1.41, 9.48, 19.609], [1.384, 4.441, 21.752], [10.061, 6.834, 18.316], [10.072, 5.592, 20.074], [3.151, 8.29, 19.778], [3.515, 1.672, 16.171], [6.555, 8.286, 19.735], [8.381, 4.441, 21.752], [8.383, 3.186, 23.335], [8.428, 5.495, 18.064], [10.133, 2.038, 23.759], [3.132, 7.286, 23.758], [4.883, 1.715, 21.945], [10.133, 7.289, 23.759], [6.4, 1.684, 16.259], [8.44, 0.303, 18.106], [6.709, 6.302, 16.168], [8.381, 9.691, 21.747], [2.824, 6.83, 16.306], [10.156, 0.326, 20.109], [1.441, 8.168, 17.921], [3.107, 0.344, 20.044], [8.382, 6.966, 21.944], [4.858, 5.57, 18.183], [6.685, 5.6, 20.025], [6.614, 1.619, 18.349], [3.149, 5.552, 20.12], [4.86, 0.292, 18.125], [10.144, 1.612, 18.545], [6.632, 0.6, 22.235], [3.096, 3.064, 19.824], [1.3, 2.806, 18.026], [10.132, 9.729, 23.701], [1.384, 8.436, 23.331], [4.882, 9.688, 21.75], [1.384, 1.718, 21.944], [8.344, 9.408, 19.569], [1.371, 4.191, 19.633], [4.884, 4.439, 21.75], [6.633, 2.036, 23.761], [6.633, 9.727, 23.706], [4.883, 8.434, 23.334], [1.377, 5.634, 18.25], [8.382, 1.717, 21.944], [3.132, 0.601, 22.236], [3.176, 6.743, 18.422], [1.382, 6.966, 21.943], [4.875, 9.451, 19.585], [10.132, 5.852, 22.236], [4.884, 3.185, 23.333], [1.419, 5.914, 9.654], [8.33, 8.011, 18.016], [6.684, 3.058, 19.853], [2.899, 3.808, 14.851], [7.618, 10.046, 15.304], [10.161, 8.328, 19.735], [6.217, 3.162, 12.5], [0.894, 0.683, 15.402], [6.185, 4.94, 13.868], [9.996, 4.922, 13.009], [8.462, 2.797, 18.029], [0.012, 7.044, 16.218], [4.126, 8.661, 15.734], [8.406, 4.094, 15.94]]}, "structure_after_r2SCAN": {"cell_angstrom": [10.5, 10.5, 29.0], "elements": "O O Si O O O O O O Si Si Si Si O O Si O Si O O O Si Si O O Si O O Si O O O O Si O Si Si O O Si O O O O O O O O Si O O O Si O O O O Si Si Si Si O Si Si O O O O O Si O O Hf O O Hf O Hf Hf O O O Hf Hf O O Hf O Hf O Hf O O O Hf O Hf O O O O O Hf O O O O O O O O O O O O O O O O Hf O O Hf Hf O O O Hf O O Hf Hf O O O Hf O O Hf Hf O Hf Hf Hf Tl O O Tl Tl O Lu Tl O Tl O O Lu Tl", "tags": "11001001010010001110111011101010100111100110100101100101011000010011101021212121212121112222221211111221222211121111211111121122221122221221212211111111111111", "positions_angstrom": [[4.683, 7.429, 13.938], [4.344, 8.423, 9.859], [0.344, 5.976, 6.165], [9.718, 9.804, 5.354], [2.71, 2.035, 9.211], [4.152, 6.838, 7.852], [7.251, 0.693, 5.238], [4.872, 2.927, 10.563], [0.529, 8.757, 7.472], [6.992, 10.324, 11.356], [0.458, 9.596, 8.844], [3.5, 6.407, 6.425], [1.1, 7.644, 15.761], [6.832, 5.11, 6.715], [0.654, 3.058, 7.897], [5.507, 4.121, 6.584], [6.943, 10.366, 9.712], [9.208, 8.382, 11.062], [8.134, 5.569, 9.099], [6.113, 8.684, 7.858], [0.42, 2.346, 10.488], [4.828, 4.307, 9.557], [7.582, 5.576, 10.604], [4.323, 5.068, 5.968], [0.183, 8.236, 11.837], [1.43, 9.282, 11.549], [2.626, 2.276, 11.825], [5.189, 3.599, 8.092], [1.103, 2.046, 9.048], [5.562, 2.706, 5.712], [8.283, 7.024, 11.09], [8.28, 10.356, 7.441], [7.006, 1.256, 12.02], [6.818, 10.139, 8.124], [4.544, 0.043, 5.322], [1.03, 1.901, 11.96], [3.579, 1.905, 10.578], [1.554, 8.932, 14.875], [9.618, 8.986, 9.593], [5.759, 1.071, 5.875], [3.595, 9.379, 7.472], [5.966, 5.261, 10.287], [3.377, 4.867, 9.68], [9.48, 6.137, 7.095], [0.958, 0.248, 12.059], [8.721, 3.647, 7.445], [3.735, 7.748, 5.463], [1.63, 9.277, 9.916], [0.486, 8.895, 5.838], [0.392, 2.619, 13.201], [8.006, 4.42, 11.612], [1.92, 6.02, 6.643], [4.563, 8.34, 8.276], [4.786, 10.304, 14.473], [1.916, 9.595, 5.394], [4.817, 2.434, 13.726], [0.292, 7.362, 5.269], [4.284, 9.374, 11.171], [4.73, 1.355, 14.937], [8.717, 0.44, 5.97], [3.476, 9.358, 5.844], [0.119, 4.393, 5.686], [10.071, 3.192, 6.681], [5.635, 6.262, 14.326], [9.642, 1.796, 5.968], [0.574, 0.648, 8.468], [2.951, 8.935, 12.044], [8.343, 9.516, 11.81], [4.091, 0.403, 10.677], [8.234, 5.179, 7.582], [5.745, 9.353, 11.844], [5.866, 0.78, 7.471], [6.315, 5.724, 21.709], [4.591, 2.684, 17.66], [4.566, 6.838, 21.418], [6.313, 6.705, 17.789], [6.313, 4.351, 23.182], [4.578, 4.059, 19.128], [1.067, 3.061, 22.81], [4.528, 7.994, 17.285], [2.816, 4.352, 23.18], [6.311, 0.192, 19.519], [8.066, 8.311, 22.805], [2.836, 1.533, 17.806], [1.068, 9.566, 21.223], [1.04, 0.223, 17.593], [8.077, 4.086, 19.134], [9.815, 2.924, 19.45], [2.814, 5.724, 21.707], [2.815, 9.601, 23.181], [9.816, 0.478, 21.705], [9.816, 4.354, 23.182], [2.816, 1.911, 23.236], [6.316, 7.161, 23.234], [1.086, 9.361, 19.092], [1.067, 4.315, 21.226], [9.741, 6.722, 17.801], [9.752, 5.476, 19.534], [2.811, 8.166, 19.248], [3.239, 1.575, 15.676], [6.24, 8.175, 19.233], [8.064, 4.316, 21.227], [8.066, 3.06, 22.809], [8.102, 5.378, 17.529], [9.816, 1.912, 23.234], [2.815, 7.16, 23.232], [4.566, 1.589, 21.419], [9.816, 7.164, 23.233], [6.134, 1.559, 15.798], [8.128, 0.183, 17.593], [6.413, 6.346, 15.684], [8.064, 9.565, 21.221], [2.503, 6.784, 15.782], [9.834, 0.203, 19.582], [1.079, 8.066, 17.386], [2.806, 0.221, 19.52], [8.065, 6.84, 21.418], [4.542, 5.457, 17.645], [6.366, 5.482, 19.501], [6.304, 1.505, 17.867], [2.834, 5.433, 19.582], [4.535, 0.154, 17.58], [9.832, 1.51, 18.036], [6.315, 0.475, 21.709], [2.778, 2.947, 19.299], [0.983, 2.701, 17.499], [9.815, 9.604, 23.175], [1.067, 8.311, 22.806], [4.565, 9.562, 21.224], [1.067, 1.592, 21.418], [8.037, 9.292, 19.064], [1.06, 4.077, 19.107], [4.567, 4.313, 21.224], [6.316, 1.911, 23.235], [6.316, 9.602, 23.18], [4.566, 8.308, 22.808], [1.064, 5.526, 17.724], [8.065, 1.592, 21.418], [2.815, 0.475, 21.71], [2.859, 6.63, 17.891], [1.065, 6.841, 21.417], [4.546, 9.333, 19.071], [9.815, 5.726, 21.71], [4.567, 3.06, 22.807], [1.43, 5.91, 9.706], [8.018, 7.907, 17.512], [6.374, 2.946, 19.35], [2.742, 3.822, 14.564], [7.35, 9.831, 14.996], [9.85, 8.201, 19.226], [6.24, 3.177, 12.345], [0.294, 0.52, 14.992], [5.868, 5.04, 13.4], [10.082, 4.998, 13.023], [8.148, 2.688, 17.52], [-0.314, 6.896, 15.669], [3.747, 8.712, 15.309], [8.017, 3.992, 15.473]]}, "run_times": ["melt and quench of 2 cells with the learned potential PET-MAD, 64 runs (158 atoms): 1,978 to 5,809 s each on 4 vCPUs (AMD EPYC, Intel Xeon).", "r²SCAN relaxation, 126 runs (158 atoms): 113 to 1,008 s each on 16 vCPUs (AMD EPYC, Intel Xeon).", "HSE06 single point, 3 runs (158 atoms): 393 to 486 s each on 16 vCPUs (AMD EPYC)."]}